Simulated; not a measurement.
{"step": "Ru(Me-amd)2(CO)2* → Ru(Me-amd)2(CO)* + CO*", "covered_by": "CH3CH(CH2)CH3*, 3 in the cell, or 1.9 a nm²", "abbreviations": {"CH3CH(CH2)CH3": "isobutyl, C4H9", "Me-amd": "N,N'-dimethylacetamidinate, C4H9N2"}, "face": "RuAl(100)", "about": "Part of a network of reactions for the thermal atomic layer deposition of RuAl on itself. The slab was cut from the crystal at rev-vdW-DF2's lattice (a = 2.993 Å), and is 8.8 Å thick, with its lowest 57% of atoms held and Al outermost. In rev-vdW-DF2 it had the lowest surface energy of 8 endings of 5 low-index faces that aren't polar, each in its smallest cell, at chemical potentials midway between those of the film's equilibria with its two neighbouring solids. In rev-vdW-DF2's tests of this slab with Cl, CO and an adatom, a finer k-mesh than the energies' moved an energy of adsorption by up to 0.02 eV (0.9%), a wider cell (where the site was the same) by 0.02 eV (0.9%), and more held layers by 0.02 eV (1.2%), where the percentages are of those energies' mean size.", "method": "Plane-wave PAW DFT in our DFT code. rev-vdW-DF2 made the structures and vibrations, from starts that learned potentials proposed, and r²SCAN+rVV10, optB88-vdW and RPBE are single points on those structures. optB88-vdW is close kin to rev-vdW-DF2, so their agreement shows little. RPBE has no dispersion, so it binds large fragments too weakly, to the slab and to each other. A star marks what is adsorbed. Energies are electronic, with no zero-point energy unless they say so. PET-MAD ran with D3 dispersion. The slab is Al72Ru54, with its lowest 72 atoms held, in a cell of 1.61 nm² by 30 Å, with a dipole correction. Its k-mesh is 2×2 shifted for structures and 3×3 for energies, which are extrapolated from a Gaussian smearing of 0.2 eV. Each energy had a search for lower electronic states. rev-vdW-DF2's also tested for a magnet, and the other methods have spin only where it found one. In a bond or a structure the slab's atoms are marked (s) and the layer's (l), and z is from the slab's highest atom under the layer alone. Atoms count as bonded within 1.22 times the sum of their covalent radii plus 0.1 Å, and hollows of different stacking aren't told apart. Wavenumbers are with the slab held still, so by the reduced mass the stretch of a bond to one of its atoms is too low, by up to about half where that atom is much the lighter. The layer is held still too, so the stretch of a heavy atom's bond to one of its light atoms can be several times too low. The layer's copies are spectators, and whatever the equation names is added to them. Every structure has that same count, which stay whole on the slab but are arranged anew, and its energy is taken against the layer alone, as its own search arranged it, which needn't be the lowest way. What is added can squeeze the spectators into the rest of a small cell, which can cost more than on a wide face at this coverage. Only a metal atom that is added, bare or in a complex, may bond to spectators, and not if one of its ligands is their like. Any other bond to one counts as another species, and so as another step. Whether such a layer would form, or last at a process's temperature, isn't tested here. Each reactant and product is at its lowest found, in a cell of its own with the whole layer. But Ru(Me-amd)2(CO)2* was sought by landing the free molecule, so a lower form may lie behind a barrier. A path may pass through such a form, and the values still count from the given one.", "the_layer_alone_in_rev-vdW-DF2": {"copies_by_their_bonds": {"C to 1 Al": 3}}, "search": "The learned potential PET-MAD began 18 scans and 40 guesses with the bonds half made, tried tops in 160 further arrangements of the spectators, and refined the lowest. Another search began from a low pose of Ru(Me-amd)2(CO)2* that DFT had relaxed. DFT tried only the lowest few paths, and a lower one may exist. Moves between sites, of the spectators too, are taken to be faster than the step.", "known_errors": ["Against 15 barriers of small molecules on Ru, Rh, Ir and NiAl, derived from measurements (three are those of functionals that match molecular beams, one of them RPBE), the mean absolute error was 0.41 eV (46% of the mean size) in rev-vdW-DF2, 0.50 (55%) in r²SCAN+rVV10, 0.35 (39%) in optB88-vdW and 0.16 (18%) in RPBE. On average rev-vdW-DF2 put the 7 from the gas 0.56 eV (77%) too low, the 5 splittings on the surface 0.29 eV (31%) too low and the 3 recombinations 0.28 eV (22%) too high. In rev-vdW-DF2, 29 differences between them of over 0.2 eV (0.87 on average) were 58% off, and 86% had the right sign. So rev-vdW-DF2 missed our pass mark (0.2 eV and 25%, with differences under 50% off and 85% right in sign). RPBE met it. Trends between faces are barely tested. No measured case had a halogen, a precursor or a large ligand, or was on Mo or a silicide.", "In all 26 whole reactions that were checked against tabulated enthalpies (of metal halides, carbonyls and RuO₄), all four methods put the way from the gaseous precursor to the film too far uphill, by a mean 1.6 to 1.9 eV a molecule (47% to 57% of the mean size). Their spread doesn't show this error, and how it's shared among the steps is unknown.", "That check is of clean faces. Among spectators only two values were checked, water's binding among O on Ru and CO's barrier to burning among O on Rh (with 0.44 of a layer, against the measured 0.5), and the mean absolute error was 0.18 eV (20% of the mean size) in rev-vdW-DF2, 0.33 (37%) in r²SCAN+rVV10, 0.18 (21%) in optB88-vdW and 0.27 (30%) in RPBE. These are too few for a pass.", "A lower arrangement may exist. A fragment that is no step's reactant has seldom had such a start.", "Of 161 random states and tops on covered faces, a search twice as long from another seed found one lower by over 0.1 eV for 29 (18%), by 1.12 eV at most, and only a higher one for 25. It found one for 1 of the 2 that had none.", "In 14 random cases with no spin in the narrower cells, VASP's r²SCAN+rVV10 gave the saddles' heights over their two ends within 0.008 eV of this program's on average (1.0% of their mean size), and 0.04 eV at worst."], "outcome": "The top is a saddle that was converged on DFT's forces, with a negative curvature along its mode. DFT relaxations from its two sides gave the structures before and after it. Those could stop at 0.05 eV/Å, so either may be a shelf and no true minimum. It's the highest point of a path of several stages, not all of which DFT followed.", "top_above_the_reactants_eV": {"covered": {"rev-vdW-DF2": 0.5, "optB88-vdW": 0.54}, "clean": {"rev-vdW-DF2": 0.93, "r²SCAN+rVV10": 0.84, "optB88-vdW": 0.99, "RPBE": 1.03}}, "top_above_the_free_molecule_eV": {"covered": {"rev-vdW-DF2": -2.03, "r²SCAN+rVV10": -2.21, "optB88-vdW": -2.38, "RPBE": 1.02, "range": "3.40 eV, 178% of their mean size (0.35 eV without RPBE)", "signs": "differ, but only by RPBE's"}, "clean": {"rev-vdW-DF2": -1.26, "r²SCAN+rVV10": -1.4, "optB88-vdW": -1.44, "RPBE": 0.96}}, "rise_of_the_top_from_the_clean_face_eV": {"rev-vdW-DF2": -0.77, "r²SCAN+rVV10": -0.81, "optB88-vdW": -0.95, "RPBE": 0.06, "range": "1.01 eV, 156% of their mean size (0.18 eV without RPBE)", "signs": "differ, but only by RPBE's"}, "entrance": "PET-MAD pressed the molecule through the layer onto the slab and lifted it off in several ways, and DFT relaxed only the highest point of the lowest one or two, with the height of its centre held and springs that keep its bonds from stretching far, which can raise it. A point whose layer then moved by over 0.8 Å is passed over, so the easiest way in may be lower. It lay 6.4 Å from the slab, and at -0.25 eV against the free molecule in rev-vdW-DF2. So no clear barrier over the gas was seen, but the potential may hide one further in. The layer moved by up to 0.4 Å in that relaxation, so a point further in may lie higher.", "rates": {"about": "By transition-state theory, at kT/h over the highest in free energy of the top and the two sides, with no tunnelling, diffusion or count of equivalent paths. Where two fragments meet, a constant is per site, and is to be multiplied by both coverages. The adsorbate's atoms vibrate harmonically on a rigid slab, with imaginary modes and those under 50 cm⁻¹ raised to that, which understates the entropy of what is loosely bound. They leave out the layer's own vibrations and the entropy of its arrangements. The products apart have no energy here, so no rise to them is counted.", "°C": [200, 300, 400], "forward": {"rev-vdW-DF2_zero_point_change_to_the_top_eV": 0.01, "rev-vdW-DF2_prefactor_over_the_top_at_300_°C_per_s": "3.7e+11", "log10_rate_constant_per_s": {"rev-vdW-DF2": [6.1, 7.1, 7.7], "r²SCAN+rVV10": [7.2, 8.0, 8.5], "optB88-vdW": [5.7, 6.7, 7.4], "RPBE": [4.0, 5.3, 6.2], "range": [3.2, 2.7, 2.3], "range_without_RPBE": [1.5, 1.3, 1.1]}}, "from_the_gas": {"about": "Of an ideal gas that is trapped at every collision, and then either leaves or takes this step, on 15 sites a nm². It assumes a free way to where the path begins, which may be a ready hole in the layer, so the real chance may be orders of magnitude lower.", "collisions_per_site_and_s_at_10_Pa": [4500.0, 4100.0, 3700.0], "log10_chance_per_collision_if_the_way_in_is_free": {"rev-vdW-DF2": [0.0, 0.0, 0.0], "r²SCAN+rVV10": [0.0, 0.0, 0.0], "optB88-vdW": [0.0, 0.0, 0.0], "RPBE": [-22.2, -20.3, -18.9], "range": [22.2, 20.3, 18.9], "range_without_RPBE": [0.0, 0.0, 0.0]}}}, "in_rev-vdW-DF2": {"apart": {"Ru(Me-amd)2(CO)2*": "Ru to 1 Al; N to 1 Al; C to 1 Al (×2); O to 1 Al (×2)"}, "along_the_path": {"before": {"eV_against_the_top_on_the_structures_mesh": -0.58, "parting_Ru1–C32_Å": 2.07, "bonded": "Ru to 1 Al; N to 1 Al (×2); C to 4 Al and 1 Ru; O to 1 Al (×2); C to 1 Al"}, "top": {"eV_against_the_top_on_the_structures_mesh": 0.0, "parting_Ru1–C32_Å": 2.9, "bonded": "Ru to 2 Al; N to 1 Al (×2); C to 2 Al and 1 Ru; O to 1 Al (×2)"}, "after": {"eV_against_the_top_on_the_structures_mesh": -0.34, "parting_Ru1–C32_Å": 3.52, "bonded": "Ru to 2 Al; N to 1 Al (×2); C to 2 Al and 2 Ru; O to 1 Al (×2)"}}, "at_the_top": {"bonds_to_the_slab_Å": {"Ru1–Al(s)": [2.7, 3.1], "N21–Al(s)": [2.0], "N27–Al(s)": [2.0], "C32–Ru(s)": [1.95], "C32–Al(s)": [2.0, 2.09], "O33–Al(s)": [1.87], "O35–Al(s)": [1.98]}, "own_bonds_Å": {"Ru1–N6": 2.04, "C2–N6": 1.43, "N6–C7": 1.33, "C7–C8": 1.5, "Ru1–N12": 2.19, "C7–N12": 1.34, "N12–C13": 1.44, "C17–N21": 1.46, "N21–C22": 1.32, "C22–C23": 1.51, "Ru1–N27": 2.26, "C22–N27": 1.39, "N27–C28": 1.48, "C32–O33": 1.33, "Ru1–C34": 1.75, "C34–O35": 1.23}, "bader_charge_e": -3.25, "bader_charges_e": {"Ru1": 0.54, "N6": -1.15, "C7": 1.02, "C8": 0.01, "N12": -1.16, "C13": 0.37, "C17": 0.33, "N21": -1.34, "C22": 0.95, "C23": 0.01, "N27": -1.28, "C28": 0.29, "C32": -0.34, "O33": -1.27, "C34": 0.5, "O35": -1.32}, "work_function_eV": {"the_layer_alone": 3.75, "with_it": 3.18}, "wavenumbers_cm-1": "49 57 62 75 82 86 94 108 114 123 127 136 138 157 161 167 174 179 190 204 218 236 239 251 264 272 277 294 340 350 360 379 397 433 450 495 513 521 546 546 553 570 588 623 640 786 800 922 954 993 1003 1014 1062 1070 1079 1087 1095 1105 1109 1113 1135 1140 1151 1211 1298 1345 1345 1372 1380 1394 1395 1402 1408 1410 1415 1421 1428 1430 1438 1443 1444 1459 1465 1494 1507 1546 1630 2863 2866 2866 2901 2913 2923 2937 2952 2953 2973 2980 2984 3003 3012 3024 3054 3061 3077", "to_the_nearest_spectators_Å": ["H31–H(l) 2.14", "N12–H(l) 2.44", "C2–H(l) 2.55"], "structure_Å": "Ru1 0.00 0.00 2.49; C2 2.58 -1.63 3.42; H3 3.29 -1.68 4.26; H4 3.17 -1.53 2.49; H5 2.04 -2.60 3.37; N6 1.66 -0.54 3.54; C7 1.53 0.34 4.52; C8 2.37 0.38 5.77; H9 3.12 -0.42 5.78; H10 1.72 0.25 6.66; H11 2.89 1.34 5.87; N12 0.53 1.19 4.25; C13 0.17 2.27 5.13; H14 0.93 2.47 5.90; H15 -0.78 2.09 5.66; H16 0.05 3.21 4.55; C17 -4.16 -1.82 2.51; H18 -4.99 -1.42 3.11; H19 -3.51 -2.44 3.14; H20 -4.59 -2.51 1.76; N21 -3.41 -0.77 1.82; C22 -2.76 0.09 2.59; C23 -2.98 0.11 4.08; H24 -2.19 0.66 4.60; H25 -3.00 -0.91 4.48; H26 -3.96 0.57 4.32; N27 -1.94 1.05 2.00; C28 -2.06 2.39 2.61; H29 -2.01 2.38 3.71; H30 -3.04 2.83 2.33; H31 -1.26 3.03 2.24; C32 0.32 2.00 0.42; O33 0.82 2.80 1.35; C34 -0.54 -1.58 1.99; O35 -1.04 -2.68 1.74; Al(s) -1.49 1.23 0.07; Al(s) 0.81 -0.67 0.01; Al(s) -3.36 -0.72 -0.17; Ru(s) 0.88 1.48 -1.37; Al(s) 1.14 3.83 -0.18; Al(s) -1.21 -2.83 -0.23; H(l) -0.87 5.11 2.57; H(l) 2.49 2.59 3.83; H(l) 3.93 -3.59 2.51"}}, "notes": ["The two faces' tops are bound in unlike ways, so their difference includes a change of path.", "In RPBE the reactant lies above the free molecule at this structure, so barriers and rates from that state mean little there."], "doubts": ["Some of these results are doubtful; see the notes after them."], "notes_on_the_results": {"doubts": ["On a rigid slab the saddle has no imaginary mode, so its lowest one is left out of the rates."]}, "run_times": ["a search for a fragment's layers with the learned potential PET-MAD (269 atoms): 10,760 s on 16 vCPUs (AMD EPYC).", "anneals by molecular dynamics, and relaxations with a learned potential, and not DFT (165 atoms): 103 s on one shared H100.", "relaxations with a learned potential, and not DFT (165 atoms): 2 s on one shared H100.", "rev-vdW-DF2 relaxation of a slab in our DFT code, 5 runs (165 atoms): 365 to 1,271 s each on 16 vCPUs (AMD EPYC, Intel Xeon).", "rev-vdW-DF2 single point on a slab in our DFT code, with a search for lower electronic states, 3 runs (165 atoms): 59 to 445 s each on 16 vCPUs (AMD EPYC, Intel Xeon).", "a search for a fragment's poses with the learned potential PET-MAD (161 atoms): 1,604 s on 16 vCPUs (AMD EPYC).", "a search for a step's saddles with the learned potential PET-MAD, 3 runs (161 to 200 atoms): 4,193 to 6,832 s each on 16 vCPUs (AMD EPYC, Intel Xeon).", "a search for a fragment's poses among spectators with the learned potential PET-MAD (200 atoms): 4,339 s on 16 vCPUs (AMD EPYC).", "rev-vdW-DF2 search for a saddle and its ends in our DFT code, with the learned potential PET-MAD choosing the steps, 2 runs (200 atoms): 2,069 to 2,539 s each on 16 vCPUs (AMD EPYC).", "r²SCAN+rVV10 single point on a slab in our DFT code, with a search for lower electronic states, 2 runs (165 to 200 atoms): 287 to 308 s each on 16 vCPUs (AMD EPYC).", "optB88-vdW single point on a slab in our DFT code, with a search for lower electronic states, 2 runs (165 to 200 atoms): 113 to 137 s each on 16 vCPUs (AMD EPYC).", "RPBE single point on a slab in our DFT code, with a search for lower electronic states, 2 runs (165 to 200 atoms): 90 to 91 s each on 16 vCPUs (AMD EPYC).", "a run of our DFT code that needed more memory (200 atoms): 302 s on 16 vCPUs (AMD EPYC).", "rev-vdW-DF2 single point on a slab in our DFT code, with a search for lower electronic states (200 atoms): 283 s on 32 vCPUs (AMD EPYC).", "rev-vdW-DF2 force constants of an adsorbate by finite differences in our DFT code, 6 runs (200 atoms): 739 to 4,141 s each on 16 vCPUs (AMD EPYC, Intel Xeon)."]}